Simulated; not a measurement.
{"material": "amorphous SiO₂/largely crystalline HfO₂ with an oxide layer of 50% Li and 50% Nb", "family": "dipole layers between amorphous silica and largely crystalline hafnia", "design": {"dopant": "Li", "codopant": "Nb", "share": 50}, "added_cations_1e14_per_cm2": {"Li": 3.63, "Nb": 3.63}, "method": "Learned potentials made this structure. NEP89 quenched the two films, and PET-MAD relaxed them, and then, with every mass set to 25 u, melted the middle of the stack at 5000 K, held it at 3200 K for 4.5 ps, cooled it to 1400 K in 9 ps and then to 100 K, and relaxed it. r²SCAN at 500 eV (PAW, Γ point, dipole correction) then relaxed it for up to 12 steps, towards 0.12 eV/Å. Atoms tagged 0 stayed where the potentials put them, and those tagged 2 moved as one body. The undoped stacks' and crystalline oxides' values were calculated beforehand in the DFT code, with the same PAW files. A threshold shift is the vacuum step of a blank, which is the same stack with a layer of HfO₂, less this stack's.", "check_against_measurements": "This method missed its check: for six elements, differences between mean shifts were 0.32 V off, where 0.25 was allowed and predicting no change gives 0.44. That supports a large change's direction, and not its size. The other quantities are unchecked. No measured shift was compared for Li. No measured shift was compared for Nb.", "limits": "There is no silicon channel, gate metal or fixed charge, and the layer was put at the interface by hand. The potentials have no explicit long-range electrostatics. PET-MAD's energies favour large dipoles more than r²SCAN's do, so it probably exaggerates differences between layers. The slab's free faces can set its gap. The melt's height is fixed by an assumed volume for each oxide, which the added thickness mostly repeats.", "note": "This is one small glass. Its step scatters from glass to glass by 0.6 to 1.2 V, depending on the layer, so only the mean of many is a prediction. A state's shares are as the DFT code divides it among the atoms, and another division would give other shares.", "zero_of_the_shifts": "The blank only adds HfO₂ to HfO₂, which should shift nothing, yet its vacuum step lies 0.26 ± 0.05 V from that of the stack with no layer, for an unknown cause. So the zero of these shifts is unsure by about that much, and those from the blank were mostly more negative than the measured ones.", "threshold_shift_of_all_cells_V": {"mean": -0.575, "standard_error": 0.079, "cells": 125, "mean_from_the_stack_with_no_layer": -0.315}, "r2SCAN": {"vacuum_step_hafnia_less_silica_eV": -0.509, "slab_gap_eV": 3.854, "highest_filled_state_shares": {"O": 0.95, "Si": 0.0, "Hf": 0.05, "Li": 0.0, "Nb": 0.0}, "lowest_empty_state_shares": {"O": 0.34, "Si": 0.0, "Hf": 0.07, "Li": 0.0, "Nb": 0.59}, "threshold_shift_V": -0.887, "largest_force_left_eV_per_angstrom": 0.109, "dopants": {"Li": {"effective_coordination_number": 2.63, "oxygen_bond_angstrom": 1.941, "share_of_its_oxygens_on_Si": 0.27, "share_of_its_oxygens_on_Hf": 0.64}, "Nb": {"effective_coordination_number": 4.94, "oxygen_bond_angstrom": 1.938, "share_of_its_oxygens_on_Si": 0.2, "share_of_its_oxygens_on_Hf": 0.7}}, "Si_O_Si_bridges": 45, "oxygens_on_one_Si": 6, "O_O_bonds": 0}, "structure_from_the_learned_potentials": {"cell_angstrom": [10.5, 10.5, 29.0], "elements": "O O Si O Si O O O O O Si Si O O O O O O O Si O O Si O O O O O Si O O O O Si O Si O Si O O Si O O O Si O O O Si O Si Si Si Si Si O O O O O O O O O Si Si Si Si O Si O Si O O O Hf O O O O O O O Hf Hf O O O O O Hf Hf O O O O O O Hf Hf O O Hf O Hf O O Hf Hf O Hf Hf O O Hf O Hf O O Hf O O O O O O Hf O Hf O O Hf O O O Hf O Hf Hf O O Hf Hf O O O Li O O O O Li Li Li O O O O Nb Nb O Nb O Nb", "tags": "11101100100001111100010011001010101110101001101101000000001100000111111121221212111222211121221111211111122112211222122221212222112211121122211211111111111111111111", "positions_angstrom": [[2.559, 7.318, 14.747], [10.216, 4.647, 9.695], [1.285, 0.671, 9.465], [2.556, 7.418, 8.887], [3.285, 2.923, 13.324], [5.731, 1.701, 14.974], [2.048, 0.667, 8.06], [3.734, 3.728, 6.126], [1.285, 9.621, 9.999], [0.396, 8.59, 7.842], [4.088, 7.032, 8.536], [5.14, 9.681, 7.007], [4.251, 5.845, 7.449], [2.124, 10.323, 12.876], [4.111, 10.072, 11.098], [8.165, 3.947, 12.549], [0.174, 7.299, 10.033], [0.747, 5.66, 11.886], [7.866, 5.01, 7.737], [4.957, 4.532, 6.811], [5.914, 10.472, 8.209], [8.305, 10.44, 9.33], [1.022, 4.642, 8.7], [4.654, 8.32, 7.747], [7.798, 1.544, 13.498], [6.455, 9.094, 10.49], [7.579, 8.41, 8.038], [7.849, 2.363, 8.477], [8.705, 2.402, 12.518], [9.134, 9.117, 5.965], [8.485, 1.927, 10.997], [1.551, 3.405, 7.788], [7.095, 4.249, 10.109], [1.189, 8.236, 9.19], [6.002, 10.252, 12.976], [10.139, 5.951, 10.722], [4.934, 7.972, 12.291], [7.139, 3.821, 8.557], [3.407, 6.028, 11.916], [9.204, 5.132, 5.594], [2.188, 5.058, 11.434], [6.347, 9.361, 5.932], [3.873, 10.435, 6.334], [2.224, 4.905, 9.8], [5.46, 9.418, 11.726], [7.524, 7.031, 5.851], [6.119, 5.655, 12.018], [2.164, 1.361, 10.633], [2.306, 0.413, 6.476], [3.956, 1.703, 12.511], [7.704, 5.474, 6.189], [7.001, 9.549, 9.032], [0.225, 5.644, 5.982], [2.143, 3.384, 6.246], [7.676, 8.526, 6.412], [5.615, 3.677, 8.028], [6.231, 4.824, 5.782], [2.024, 1.841, 5.743], [4.917, 6.702, 9.882], [10.373, 1.43, 9.257], [0.423, 7.21, 5.526], [0.58, 5.734, 7.576], [1.295, 9.807, 5.81], [1.266, 4.502, 5.417], [0.193, 8.676, 6.251], [4.888, 6.549, 11.495], [7.495, 4.968, 11.488], [8.764, 1.459, 9.499], [8.625, 6.117, 11.223], [6.662, 0.658, 14.191], [4.365, 3.892, 14.001], [3.049, 0.593, 11.764], [9.124, 6.863, 21.748], [8.574, 7.362, 14.916], [7.374, 9.616, 23.522], [5.627, 8.327, 23.142], [0.304, 6.754, 16.601], [2.129, 4.343, 21.558], [3.891, 8.721, 19.489], [3.878, 1.933, 23.58], [1.909, 1.324, 17.991], [9.057, 1.171, 18.067], [3.854, 6.222, 19.985], [9.131, 3.084, 23.146], [0.376, 0.499, 22.048], [5.632, 4.335, 21.561], [0.38, 1.933, 23.575], [1.01, 8.923, 18.671], [0.59, 6.246, 19.824], [8.968, 9.334, 17.252], [9.125, 8.328, 23.14], [2.168, 7.654, 19.688], [3.872, 9.617, 23.516], [7.376, 7.176, 23.568], [3.848, 0.916, 19.893], [0.495, 1.277, 15.953], [0.208, 3.461, 19.355], [5.621, 6.314, 17.972], [7.376, 5.744, 22.042], [7.381, 10.202, 18.282], [7.489, 8.687, 19.543], [5.492, 3.678, 17.963], [5.774, 7.633, 19.475], [0.363, 0.92, 19.969], [0.506, 5.244, 17.99], [3.873, 7.178, 23.568], [3.876, 4.373, 23.514], [2.062, 2.478, 19.674], [0.631, 0.72, 13.989], [0.372, 9.619, 23.512], [3.875, 5.746, 22.042], [7.193, 4.955, 18.169], [7.36, 0.884, 20.011], [7.38, 1.931, 23.583], [3.877, 0.499, 22.054], [0.378, 4.374, 23.509], [3.947, 5.029, 18.306], [5.63, 9.586, 21.563], [2.127, 6.866, 21.744], [5.631, 3.082, 23.148], [2.129, 1.614, 21.76], [7.214, 6.056, 19.911], [5.626, 6.86, 21.752], [4.036, 4.917, 16.248], [2.124, 9.589, 21.558], [9.129, 4.338, 21.558], [2.129, 3.085, 23.144], [5.629, 1.61, 21.767], [4.108, 10.238, 18.152], [3.742, 2.304, 16.515], [9.127, 1.614, 21.762], [7.378, 0.496, 22.055], [7.464, 3.353, 19.413], [9.687, 9.89, 13.745], [2.205, 3.913, 18.09], [2.125, 8.33, 23.137], [2.462, 6.649, 17.872], [5.606, 2.325, 19.574], [0.375, 5.748, 22.036], [7.381, 4.372, 23.516], [9.12, 9.589, 21.562], [0.243, 0.022, 17.743], [9.158, 2.28, 19.717], [0.377, 7.178, 23.564], [5.724, 9.066, 17.852], [9.063, 5.114, 17.632], [9.068, 7.975, 20.126], [2.396, 3.705, 12.229], [2.194, 2.287, 14.371], [10.231, 2.144, 12.972], [6.858, 4.312, 16.022], [2.884, 8.392, 13.247], [9.291, 5.798, 15.761], [3.568, 5.682, 14.659], [0.53, 9.293, 15.827], [0.811, 4.117, 16.132], [7.331, 10.106, 15.248], [2.99, 9.36, 16.771], [1.884, 2.642, 16.378], [1.826, 7.877, 16.308], [3.881, 3.416, 19.793], [5.253, 3.458, 15.792], [5.74, 1.045, 18.032], [8.976, 9.021, 15.296]]}, "structure_after_r2SCAN": {"cell_angstrom": [10.5, 10.5, 29.0], "elements": "O O Si O Si O O O O O Si Si O O O O O O O Si O O Si O O O O O Si O O O O Si O Si O Si O O Si O O O Si O O O Si O Si Si Si Si Si O O O O O O O O O Si Si Si Si O Si O Si O O O Hf O O O O O O O Hf Hf O O O O O Hf Hf O O O O O O Hf Hf O O Hf O Hf O O Hf Hf O Hf Hf O O Hf O Hf O O Hf O O O O O O Hf O Hf O O Hf O O O Hf O Hf Hf O O Hf Hf O O O Li O O O O Li Li Li O O O O Nb Nb O Nb O Nb", "tags": "11101100100001111100010011001010101110101001101101000000001100000111111121221212111222211121221111211111122112211222122221212222112211121122211211111111111111111111", "positions_angstrom": [[2.525, 7.288, 14.72], [10.214, 4.637, 9.688], [1.276, 0.669, 9.462], [2.556, 7.418, 8.887], [3.254, 2.912, 13.297], [5.663, 1.678, 14.928], [2.048, 0.667, 8.06], [3.734, 3.728, 6.126], [1.272, 9.621, 9.994], [0.396, 8.59, 7.842], [4.088, 7.032, 8.536], [5.14, 9.681, 7.007], [4.251, 5.845, 7.449], [2.117, 10.304, 12.845], [4.103, 10.076, 11.06], [8.154, 3.946, 12.536], [0.17, 7.287, 10.007], [0.746, 5.668, 11.869], [7.866, 5.01, 7.737], [4.957, 4.532, 6.811], [5.914, 10.472, 8.209], [8.304, 10.439, 9.318], [1.022, 4.642, 8.7], [4.654, 8.32, 7.747], [7.773, 1.555, 13.498], [6.445, 9.084, 10.477], [7.579, 8.41, 8.038], [7.849, 2.363, 8.477], [8.688, 2.397, 12.514], [9.134, 9.117, 5.965], [8.458, 1.918, 10.993], [1.551, 3.405, 7.788], [7.091, 4.265, 10.1], [1.189, 8.236, 9.19], [5.991, 10.26, 12.943], [10.135, 5.949, 10.711], [4.915, 7.981, 12.276], [7.139, 3.821, 8.557], [3.402, 6.03, 11.899], [9.204, 5.132, 5.594], [2.183, 5.058, 11.424], [6.347, 9.361, 5.932], [3.873, 10.435, 6.334], [2.225, 4.913, 9.786], [5.444, 9.423, 11.704], [7.524, 7.031, 5.851], [6.118, 5.669, 12.013], [2.156, 1.363, 10.619], [2.306, 0.413, 6.476], [3.944, 1.704, 12.483], [7.704, 5.474, 6.189], [7.001, 9.549, 9.032], [0.225, 5.644, 5.982], [2.143, 3.384, 6.246], [7.676, 8.526, 6.412], [5.615, 3.677, 8.028], [6.231, 4.824, 5.782], [2.024, 1.841, 5.743], [4.922, 6.701, 9.875], [10.366, 1.427, 9.247], [0.423, 7.21, 5.526], [0.58, 5.734, 7.576], [1.295, 9.807, 5.81], [1.266, 4.502, 5.417], [0.193, 8.676, 6.251], [4.882, 6.554, 11.49], [7.492, 4.975, 11.483], [8.758, 1.458, 9.502], [8.623, 6.12, 11.213], [6.636, 0.656, 14.174], [4.326, 3.887, 13.97], [3.041, 0.589, 11.747], [9.055, 6.784, 21.702], [8.517, 7.346, 14.812], [7.306, 9.537, 23.475], [5.558, 8.248, 23.095], [0.247, 6.718, 16.543], [2.06, 4.264, 21.512], [3.833, 8.649, 19.445], [3.81, 1.854, 23.534], [1.836, 1.293, 17.949], [9.002, 1.102, 18.019], [3.781, 6.149, 19.945], [9.062, 3.005, 23.1], [0.307, 0.42, 22.001], [5.564, 4.256, 21.515], [0.311, 1.854, 23.529], [0.974, 8.87, 18.614], [0.514, 6.203, 19.77], [8.922, 9.263, 17.194], [9.056, 8.249, 23.094], [2.107, 7.588, 19.653], [3.803, 9.538, 23.47], [7.307, 7.096, 23.522], [3.777, 0.845, 19.846], [0.453, 1.237, 15.912], [0.124, 3.402, 19.29], [5.56, 6.253, 17.934], [7.307, 5.665, 21.995], [7.326, 10.13, 18.231], [7.434, 8.623, 19.494], [5.434, 3.621, 17.928], [5.717, 7.573, 19.432], [0.3, 0.865, 19.924], [0.434, 5.199, 17.939], [3.805, 7.098, 23.521], [3.807, 4.294, 23.467], [1.991, 2.431, 19.647], [0.602, 0.692, 13.964], [0.303, 9.539, 23.466], [3.806, 5.667, 21.995], [7.139, 4.897, 18.141], [7.296, 0.815, 19.96], [7.312, 1.852, 23.536], [3.808, 0.42, 22.007], [0.309, 4.295, 23.463], [3.886, 4.971, 18.269], [5.561, 9.507, 21.517], [2.058, 6.787, 21.697], [5.562, 3.002, 23.102], [2.06, 1.534, 21.713], [7.151, 5.999, 19.869], [5.557, 6.78, 21.705], [3.953, 4.865, 16.213], [2.055, 9.51, 21.512], [9.06, 4.259, 21.512], [2.06, 3.006, 23.098], [5.561, 1.531, 21.72], [4.049, 10.167, 18.12], [3.692, 2.268, 16.488], [9.058, 1.535, 21.716], [7.309, 0.417, 22.008], [7.41, 3.285, 19.36], [9.637, 9.895, 13.71], [2.138, 3.871, 18.069], [2.056, 8.25, 23.091], [2.409, 6.603, 17.831], [5.547, 2.251, 19.529], [0.307, 5.669, 21.99], [7.312, 4.293, 23.47], [9.052, 9.51, 21.515], [0.193, -0.03, 17.69], [9.092, 2.202, 19.679], [0.308, 7.099, 23.517], [5.667, 8.992, 17.808], [8.994, 5.096, 17.57], [8.998, 7.859, 20.071], [2.375, 3.694, 12.191], [2.162, 2.267, 14.329], [10.215, 2.132, 12.954], [6.792, 4.289, 15.993], [2.866, 8.418, 13.267], [9.208, 5.799, 15.713], [3.535, 5.663, 14.624], [0.48, 9.252, 15.765], [0.751, 4.063, 16.092], [7.288, 10.099, 15.228], [2.924, 9.333, 16.721], [1.842, 2.609, 16.356], [1.771, 7.834, 16.278], [3.823, 3.344, 19.748], [5.198, 3.426, 15.773], [5.679, 0.977, 17.986], [8.926, 8.991, 15.236]]}, "run_times": ["melt and quench of 2 cells with the learned potential PET-MAD, 64 runs (164 atoms): 2,127 to 5,883 s each on 4 vCPUs (AMD EPYC, Intel Xeon).", "r²SCAN relaxation, 125 runs (164 atoms): 100 to 627 s each on 16 vCPUs (AMD EPYC, Intel Xeon).", "HSE06 single point, 4 runs (164 atoms): 667 to 823 s each on 16 vCPUs (AMD EPYC, Intel Xeon)."]}